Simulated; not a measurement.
{"formula": "Yb2SnGe2", "space_group": "P4/mbm", "property": "Mössbauer parameters", "of": {"nucleus": "119Sn"}, "method": {"name": "r²SCAN", "program": "dft", "known_error": "In our tests its isomer shifts missed 27 measured ones by 0.12 mm/s on average, and its splittings were typically a quarter off, and too large for tin(II)."}, "notes": ["The parameters are for atoms at rest. Velocities are for the γ ray of 23.87 keV. The splitting has the sign of eQVzz, for the excited level's tabulated quadrupole moment Q of −132 mb (Stone, IAEA, INDC(NDS)-0833, 2021).", "The isomer shift is against CaSnO₃ or SnO₂, from the density at the nucleus by a straight line that is fitted to the measured shifts of 27 sites. How well it ranks similar crystals hasn't been tested.", "Spin–orbit coupling is left out, which can move the gradients at and beside Yb and Sn. In our tests it moved some heavy elements' by next to nothing, and Bi's in Bi₂Se₃ by over half.", "The remaining notes are on the crystal's structure and ground state.", "r²SCAN binds trivalent Yb too weakly, by about 0.6 eV for each Yb atom beyond its usual error, and divalent YbCl₂ by 0.4, in our tests against measurement. It also puts Yb's filled 4f levels too high, which narrows the gap of a compound of divalent Yb or closes it."], "caution": "The crystal's structure or ground state is in some doubt; see the notes after the results.", "values": {"sites": {"Sn": {"isomer_shift_mm_per_s": 2.28, "quadrupole_splitting_mm_per_s": 1.59, "Vzz_1e21_V_per_m2": -19.1, "asymmetry": 0, "Vzz_axis": "along c"}}}, "structure": {"cell": {"a": 7.359, "c": 4.28}, "sites": [["Yb", "4g", 0.1772, 0.6772, 0], ["Sn", "2b", 0, 0, 0.5], ["Ge", "4h", 0.3801, 0.8801, 0.5]], "relaxed_in": "r²SCAN", "starting_structure": "a calculated one from the Materials Project"}, "ground_state": {"method": "r²SCAN", "program": "dft", "energy_above_hull_meV_per_atom": 0, "magnetic_order": "none"}, "notes_on_the_results": {"notes": ["By Löwdin's projections, Sn's valence shell holds 1.30 s and 2.44 p electrons, of which the p orbital along the axis of Vzz holds 1.01 electrons, and the two across it 0.72 each on average. These counts move charge from anions to cations, so they compare only between sites with like neighbours, and to about 0.03 electron. In our tests such counts followed large changes of a gradient, but not always those of about 10%. In a few test crystals an s electron was worth about +3.6 mm/s of shift, and a p electron −0.4.", "The remaining notes are on the crystal's structure and ground state.", "Spin–orbit coupling takes the ground state's density of states at the Fermi level from 0.74 to 1.96 per eV per atom. So large a change may come from a sharp peak, and is then unreliable."]}, "run_times": {"this_property": ["r²SCAN single point with electric field gradients (10 atoms, 1,664 k-points): 26 s on 16 vCPUs (AMD EPYC).", "r²SCAN single point with electric field gradients (10 atoms, 792 k-points): 56 s on 4 vCPUs (AMD EPYC).", "r²SCAN single point (10 atoms, 384 k-points): 46 s on 4 vCPUs (AMD EPYC).", "Together these used 14 vCPU-minutes."]}}